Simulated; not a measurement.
{"formula": "YbRh2Si2", "space_group": "I4/mmm", "property": "magnetic ground state among collinear orders", "method": {"name": "r²SCAN", "program": "dft", "known_error": "On compounds of Ce, Yb and the actinides in our tests, it told rightly whether a magnet has a net moment or is an antiferromagnet in 29 of 41, and gave moments to 30 of 43 that have no magnetic order."}, "notes": ["The moments are spins alone, and a site's is that within a sphere whose radius is about 0.4 of its atom's shortest bond.", "The values with spin–orbit coupling rest on a further run, with no atom moved and the spins started along c. All the others leave it out.", "r²SCAN binds trivalent Yb too weakly, by about 0.6 eV for each Yb atom beyond its usual error, and divalent YbCl₂ by 0.4, in our tests against measurement. It also puts Yb's filled 4f levels too high, which narrows the gap of a compound of divalent Yb or closes it."], "caution": "Some of these results are doubtful; see the notes after them.", "values": {"magnetic_order": "ferromagnetic", "kind_of_order_is_decided_in_this_method": false, "net_moment_μB_per_formula_unit": 0.24, "magnetisation_T": 0.034, "site_moments_μB": {"Yb": 0.25}, "spin_polarisation_at_fermi_level_percent": -51, "with_spin_orbit": {"sizes_of_spin_moments_μB": {"Yb": 0.13}, "net_spin_moment_μB_per_formula_unit": 0.14}, "without_it_on_the_same_k_points": {"sizes_of_spin_moments_μB": {"Yb": 0.27}, "net_spin_moment_μB_per_formula_unit": 0.26}, "list_of_orders": [{"order": "no moments", "energy_meV_per_magnetic_atom": -1.1}, {"order": "parallel spins", "energy_meV_per_magnetic_atom": 0}, {"order": "spins opposed in half of the Yb–Yb pairs at 4.04 Å and half at 5.73 Å", "energy_meV_per_magnetic_atom": 1.5}, {"order": "spins opposed in none of the Yb–Yb pairs at 4.04 Å and all at 5.73 Å", "energy_meV_per_magnetic_atom": 2.5}]}, "structure": {"cell": {"a": 4.042, "c": 9.938}, "sites": [["Yb", "2a", 0, 0, 0], ["Rh", "4d", 0, 0.5, 0.25], ["Si", "4e", 0, 0, 0.376]], "relaxed_in": "r²SCAN", "starting_structure": "a calculated one from the Materials Project"}, "measured": ["The measured magnetic order is antiferromagnetic, at low temperature (quoted by Friedemann et al., arXiv:0803.4428, 2008).", "A real order can be non-collinear, or repeat over a longer distance than any of the few arrangements that are calculated."], "ground_state": {"method": "r²SCAN", "program": "dft", "energy_above_hull_meV_per_atom": 0}, "notes_on_the_results": {"notes": ["By their coarse meshes of k-points, the list's energies can be several meV off.", "The polarisation is averaged over about 0.1 eV, and is negative since it favours the minority spin.", "The magnetic order is undecided, since the lowest states are too close to rank with confidence. The values are for one of them. DFT often gives a metal weak moments that the real one lacks, so this one's may not be real.", "This is the lowest state found from five collinear starts. The list's distances and energies, per Yb, are from rougher runs with fewer k-points, on the structure relaxed from parallel spins. With the full k-points, and relaxed only where that promised a gain, the best other state lies 1.2 meV per Yb higher.", "Spin–orbit coupling takes the ground state's density of states at the Fermi level from 0.69 to 1.10 per eV per atom. So large a change may come from a sharp peak, and is then unreliable."]}}